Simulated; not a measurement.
{"formula": "SbSeF", "space_group": "P3m1", "property": "relaxed structure and formation energy", "method": {"name": "r²SCAN+rVV10", "program": "our DFT code", "known_error": "On layered crystals in our tests, it missed measured formation enthalpies by 0.08 eV per atom and volumes by 1.9% on average; but in 131 F-rich crystals, r²SCAN+rVV10, mostly without a U, made every volume smaller than the measured one, by 6% on average. Its competing phases and elements may have used any of our builds. Put on one zero, their energies agreed within 0.13 meV per atom in nine of ten, but about one magnetic run in fifty ended in another state."}, "notes": ["A learned potential took the relaxation's first steps, and DFT finished it. No distortion of lower symmetry was looked for, except any that an order of spins or orbitals brings, so the crystal may be unstable against one.", "The values with spin–orbit coupling rest on a further run, with no atom moved. All the others leave it out. In our tests on six compounds, our DFT code and VASP differed by 0.01 eV per atom on average in the coupling's effect on the formation energy.", "The hull is built from a list of measured and predicted phases of these elements, in the same method. Most of those were relaxed by a learned potential and then loosely by DFT, which in a few left the potential's cell as it was.", "The formation energy is relative to rhombohedral Sb, trigonal Se and F₂ molecules.", "Our list of phases has no other structure of this formula, so none was compared.", "With spin–orbit coupling a gap in r²SCAN+rVV10 is usually too narrow, so it needn't be nearer the real one than the gap without."], "caution": "Some of these results are doubtful; see the notes after them.", "structure": {"cell": {"a": 3.95, "c": 4.698}, "sites": [["Sb", "1a", 0, 0, 0], ["Se", "1b", "1/3", "2/3", 0.3323], ["F", "1c", "2/3", "1/3", 0.8361]], "relaxed_in": "r²SCAN+rVV10", "before_relaxation": {"source": "a calculated one from the Alexandria database", "space_group": "P3m1", "cell": {"a": 3.92, "c": 5.533}, "sites": [["Sb", "1a", 0, 0, 0], ["Se", "1b", "1/3", "2/3", 0.2911], ["F", "1c", "2/3", "1/3", 0.8322]]}}, "values": {"formation_energy_eV_per_atom": -1.171, "energy_above_hull_meV_per_atom": 105, "cohesive_energy_eV_per_atom": 3.3, "band_gap_eV": 0.91, "gap_is_direct": true, "least_direct_gap_eV": 0.91, "density_g_per_cm3": 5.75, "volume_Å3_per_atom": 21.16, "magnetic_order": "none", "formation_energy_with_spin_orbit_eV_per_atom": -1.16, "band_gap_with_spin_orbit_eV": 0.8, "least_direct_gap_with_spin_orbit_eV": 0.84, "dimensions_of_bonding": 2, "is_polar": true, "nearest_neighbours_Å": {"Sb–F": 2.41, "Sb–Se": 2.76}, "neighbours": {"Sb": "3 F at 2.41 Å and 3 Se at 2.76 Å", "Se": "3 Sb at 2.76 Å", "F": "3 Sb at 2.41 Å"}, "shortest_distances_of_other_pairs_Å": {"Sb–Sb": 3.95}, "lowest_mixture_of_other_formulas": [{"formula": "Sb2Se3", "space_group": "Pnma", "share_of_atoms": 0.556, "formation_energy_eV_per_atom": -0.289, "structure_is_from": "the Materials Project"}, {"formula": "SbF3", "space_group": "Ama2", "share_of_atoms": 0.444, "formation_energy_eV_per_atom": -2.51, "structure_is_from": "the Materials Project"}], "energy_above_that_mixture_meV_per_atom": 105}, "notes_on_the_results": {"notes": ["Through its 3 Se and 3 F, Sb shares edges with 6 Sb.", "The strongest bonds, judged by their lengths, form layers, and the shortest contact between those is Se–F at 3.29 Å.", "No moments survive from a start with parallel spins.", "The band gap is direct, at A.", "At its size, the gap in r²SCAN+rVV10 is typically 20 to 40% too narrow, by our tests, and can be under half the real one."]}, "run_times": {"relaxation_and_ground_state": ["The learned potential PET-MAD, first guess at the structure, which DFT may not use (3 atoms): 13 s on 4 vCPUs (Intel Xeon).", "Our DFT code, r²SCAN+rVV10 single point, 2 runs (3 atoms): 6 s (243 k-points) and 7 s (144 k-points, spin-polarised) on 4 vCPUs (AMD EPYC).", "Our DFT code, r²SCAN+rVV10 relaxation, 3 runs (3 atoms): from 6 s (800 k-points, 2 steps) to 13 s (288 k-points, 7 steps) on 4 vCPUs (AMD EPYC), summing to 29 s.", "Our DFT code, r²SCAN+rVV10 single point with band energies, 4 runs (3 atoms, 448 k-points): from 4 s (bands at 21 k-points) to 10 s (bands at 235 k-points) on 4 vCPUs (AMD EPYC), summing to 28 s.", "Our DFT code, r²SCAN+rVV10+SOC single point with band energies, 2 runs (3 atoms, 243 k-points): 9 s (bands at 10 k-points) and 11 s (with a search for the band edges over many further k-points) on 4 vCPUs (AMD EPYC).", "Together these used 6.9 vCPU-minutes."]}}